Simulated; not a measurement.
{"formula": "CoGe3", "space_group": "Cmce", "property": "Bader charges", "method": {"name": "r²SCAN, with Bader's analysis of the density", "program": "our DFT code", "known_error": "In our tests on over 100 crystals, our DFT code's and VASP's mean charges of an element differed by 0.01 e in the median, and by about 0.3 e at most, in perchlorates, where our DFT code's match a calculation with all the electrons."}, "notes": ["Sites are numbered by element in the order of the structure's list, and are given only where an element's atoms differ by 0.05 e or more.", "A Bader charge is not an oxidation state: in a salt it's usually smaller, and in an alloy it also counts how the atoms share the space.", "Our own script averages the atoms' charges, and gives any maximum of the density on a bond between two like atoms of a non-metal or metalloid to those atoms.", "Electrons between the atoms, as in an electride, count as an atom's unless the density has a maximum there.", "The remaining notes are on the crystal's structure and ground state.", "r²SCAN puts the magnetic metals Cr, Fe and Co too low in energy beside many of their compounds, so one that has been made can seem unstable, most of all where that element is among its competing phases."], "caution": "The crystal's structure or ground state is in some doubt; see the notes after the results.", "structure": {"cell": {"a": 15.558, "b": 5.642, "c": 5.65}, "sites": [["Co", "8d", 0.0823, 0, 0], ["Ge", "8f", 0, 0.155, 0.3451], ["Ge", "16g", 0.1687, 0.2409, 0.7396]], "relaxed_in": "r²SCAN", "starting_structure": "a guess, made by putting other elements into another crystal's structure, and relaxing or resizing it with learned potentials"}, "values": {"mean_charges_e": {"Co": -0.23, "Ge": 0.08}, "charges_of_unlike_sites_e": {"Ge1": 0.12, "Ge2": 0.05}, "mean_basin_volumes_Å3": {"Co": 11.6, "Ge": 16.8}}, "ground_state": {"method": "r²SCAN", "program": "our DFT code", "energy_above_hull_meV_per_atom": 140, "magnetic_order": "antiferromagnetic", "kind_of_order_is_decided_in_this_method": false}, "notes_on_the_results": {"notes": ["The remaining notes are on the crystal's structure and ground state.", "The magnetic order is undecided, since the lowest states are too close to rank with confidence. DFT often gives a metal weak moments that the real one lacks, so this one's may not be real."]}, "run_times": {"this_property": ["Our DFT code, r²SCAN single point with Bader charges (16 atoms, 420 k-points, spin-polarised): 2.0 min on 16 vCPUs (AMD EPYC)."]}}